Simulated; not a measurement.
{"formula": "CrWMoO6", "space_group": "P-31c", "property": "band gap", "method": {"name": "HSE06, without phonons or spin–orbit coupling", "program": "dft", "known_error": "In our tests on 44 magnetic insulators of 3d metals, HSE06 missed the measured gap, mostly an edge of absorption, by 0.7 eV on average, and was usually too wide."}, "notes": ["The least direct gap is taken within one spin.", "Spin–orbit coupling, which is left out, may change this gap.", "An atomic sphere holds only a third to three quarters of a 4d or 5d ion's spin.", "The remaining notes are on the crystal's structure and ground state.", "The gap in r²SCAN+U may be too narrow, but a U on Mo or W can also open a gap in a crystal that is really a metal.", "r²SCAN+U can choose the wrong magnetic order, or give one to a crystal that really has none."], "caution": "Some of these results are doubtful; see the notes after them.", "structure": {"cell": {"a": 5.044, "c": 9.071}, "sites": [["Cr", "2c", "1/3", "2/3", 0.25], ["W", "2d", "2/3", "1/3", 0.25], ["Mo", "2b", 0, 0, 0], ["O", "12i", 0.0099, 0.3532, 0.6341]], "relaxed_in": "r²SCAN+U (U = 1 eV on Cr, 3 eV on W and 2.7 eV on Mo)", "starting_structure": "a calculated one from the Alexandria database"}, "values": {"band_gap_eV": 1.74, "gap_type": "between opposite spins", "valence_top_at": "M", "conduction_bottom_at": "M", "least_direct_gap_eV": 2.01, "least_direct_gap_at": "M", "band_gap_with_spin_orbit_eV": null, "sizes_of_the_largest_moments_within_atomic_spheres_μB": {"Cr": 2.48, "Mo": 1.76}}, "ground_state": {"method": "r²SCAN+U", "program": "dft", "energy_above_hull_meV_per_atom": 20, "band_gap_eV": 1.88, "band_gap_with_spin_orbit_eV": 1.81, "magnetic_order": "ferromagnetic"}, "notes_on_the_results": {"notes": ["The valence top is in the majority spin, and the conduction bottom in the other.", "HSE06 can hold up moments and open a false gap in a compound of a 4d or 5d metal that is really a metal, as many ruthenates and molybdates are.", "HSE06 with spin–orbit coupling isn't set up here for magnets. The change that the coupling makes in r²SCAN+U would leave a gap of 1.66 eV, but what it does to this partly filled shell there needn't hold in HSE06.", "The remaining notes are on the crystal's structure and ground state.", "The gap depends on the magnetic order: on the k-points of the final runs in r²SCAN+U, an order with opposed spins at +6.1 meV per Cr or Mo atom has a gap about 0.3 eV wider than the given order's."]}, "run_times": {"this_property": ["HSE06 single point with band energies (18 atoms, 48 k-points, bands at 3 k-points, spin-polarised): 55 s on 16 vCPUs (AMD EPYC).", "PBEsol+U single point (18 atoms, 18 k-points, spin-polarised): 10 s on 4 vCPUs (AMD EPYC).", "HSE06 single point (18 atoms, 48 k-points, spin-polarised): 53 s on 16 vCPUs (AMD EPYC).", "Together these used 29 vCPU-minutes."]}}